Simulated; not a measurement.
{"formula": "Mg2GaVO6", "space_group": "R3", "property": "effective masses", "method": {"name": "r²SCAN without spin–orbit coupling or phonons, as the bare bands' conductivity masses, averaged over each edge's carriers at 300 K", "program": "The DFT code and BoltzTraP2 26.3.1", "known_error": "In our tests against HSE06 with spin–orbit coupling, r²SCAN's mean masses were 8% off for the electrons of 12 semiconductors and 13% off for the holes of nine, which were mostly too light."}, "notes": ["A carrier's mass is the harmonic mean over directions.", "The distance to the next band is the least at one k-point, among the states within 0.1 eV of the edge.", "Coordinates of k are in the reciprocal axes of the conventional cell.", "The remaining notes are on the crystal's structure and ground state.", "In our tests on thirteen oxides of pentavalent V, the gap in r²SCAN was from 13% narrower than the measured one to 30% wider, and more often wider."], "structure": {"cell": {"a": 5.047, "c": 13.56}, "sites": [["Mg", "3a", 0, 0, 0], ["Mg", "3a", 0, 0, 0.4943], ["Ga", "3a", 0, 0, 0.7234], ["V", "3a", 0, 0, 0.21], ["O", "9b", 0.0047, 0.3748, 0.9326], ["O", "9b", 0.0438, 0.682, 0.77]], "relaxed_in": "r²SCAN", "starting_structure": "a calculated one from the Alexandria database"}, "values": {"electron_mass_mₑ": 2.6, "electron_masses_by_direction_mₑ": {"in the ab plane": 2.2, "along c": 4.5}, "electron_density_of_states_mass_mₑ": 2.7, "effective_density_of_conduction_states_at_300_K_per_cm3": 1.1e+20, "conduction_bottom_at": "zone-boundary point k = (0, 0, 1.5)", "distance_to_the_next_conduction_band_eV": 0.27, "hole_mass_mₑ": 2.6, "hole_masses_by_direction_mₑ": {"in the ab plane": 1.8, "along c": 47}, "hole_density_of_states_mass_mₑ": 5.9, "effective_density_of_valence_states_at_300_K_per_cm3": 3.6e+20, "valence_top_at": "near k = (0, 0, 0.87)", "distance_to_the_next_valence_band_eV": 0.0}, "ground_state": {"method": "r²SCAN", "program": "dft", "energy_above_hull_meV_per_atom": 101, "magnetic_order": "none"}, "run_times": {"this_property": ["r²SCAN single point with band energies, 2 runs (10 atoms, 98 k-points): 7 s (bands at 1 k-point) and 12 s (bands at 90 k-points) on 4 vCPUs (AMD EPYC).", "r²SCAN single point with band energies, 4 runs (10 atoms, 98 k-points): from 9 s (bands at 300 k-points) to 12 s (bands at 320 k-points) on 16 vCPUs (AMD EPYC), summing to 39 s.", "BoltzTraP2, band interpolation and Boltzmann transport (10 atoms, 6 bands, 614 irreducible k-points): 12 s on 4 vCPUs (Intel Xeon).", "Together these used 12 vCPU-minutes."]}}